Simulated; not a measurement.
{"formula": "C14H14CdN4S2", "space_group": "P2_1/c", "property": "lattice thermal conductivity", "of": {"temperature_K": 300}, "method": {"name": "the phonons' Boltzmann equation with three-phonon, four-phonon and isotope scattering, and wave-like tunnelling between branches, on forces from r²SCAN+rVV10", "program": "The DFT code, phono3py 4.13 and FourPhonon 1.3, with our own scripts for the force constants", "known_error": "In our tests near 300 K, some in PBEsol, crystals that were too anharmonic for this method or had imaginary modes came out at 0.3 to 4 times the measured value."}, "notes": ["Wavevectors q are in the reciprocal axes of the conventional cell.", "The remaining notes are on the crystal's structure and ground state.", "The gap in r²SCAN+rVV10 is typically 20 to 30% too narrow, by our tests."], "caution": "Some of these results are doubtful; see the notes after them.", "values": {"conductivity_W_per_m_K": null}, "structure": {"cell": {"a": 5.779, "b": 17.145, "c": 8.402, "beta": 109.51}, "sites": [["Cd", "2a", 0, 0, 0], ["C", "4e", 0.0913, 0.1249, 0.2981], ["C", "4e", 0.2051, 0.1774, 0.425], ["C", "4e", 0.458, 0.1733, 0.5067], ["C", "4e", 0.4559, 0.0634, 0.328], ["C", "4e", 0.4524, 0.0915, 0.9075], ["C", "4e", 0.4171, 0.6137, 0.0436], ["C", "4e", 0.4105, 0.73, 0.8584], ["N", "4e", 0.2135, 0.0689, 0.2481], ["N", "4e", 0.3368, 0.5778, 0.5348], ["H", "4e", 0.0978, 0.2223, 0.4587], ["H", "4e", 0.1045, 0.6273, 0.2692], ["H", "4e", 0.2205, 0.6065, 0.9841], ["H", "4e", 0.3591, 0.7022, 0.7342], ["H", "4e", 0.2409, 0.7503, 0.376], ["H", "4e", 0.4752, 0.2195, 0.1417], ["H", "4e", 0.4492, 0.5174, 0.2137], ["S", "4e", 0.1617, 0.112, 0.8261]], "relaxed_in": "r²SCAN+rVV10", "starting_structure": "a measured one from the Crystallography Open Database"}, "ground_state": {"method": "r²SCAN+rVV10", "program": "dft", "energy_above_hull_meV_per_atom": 207, "magnetic_order": "none"}, "notes_on_the_results": {"notes": ["The conductivity isn't settled, since at 300 K the calculated widths of its phonons are on average 72.8% of their frequencies, counting none as over 100%, and we trust this perturbation theory only up to 8%. Without four-phonon scattering, whose calculated rates are unsure once they are so high, the mean width would be 14.9%. The fitted force constants give no imaginary phonon.", "Much of the heat would pass by tunnelling between modes, which this method overestimates in a crystal of weakly bound layers, chains or molecules. The solution itself came to 2.89 W/(m K), as a mean over directions. That and the figures below may be far off, and count as no values. In our tests, crystals that were too anharmonic mostly came out at 0.4 to 0.9 times their measured conductivities, but CuI at 4 times. The force constants were fitted to the forces in 70 randomly displaced supercells, with Born charges found by perturbation theory with r²SCAN.", "By direction, the solution came to 4.44 W/(m K) along a, 2.44 along b and 1.72 along c, and its principal values are 1.66, 2.44 and 4.56. The lowest lies 8° from c. The lowest isn't settled, since much of it is tunnelling between modes, which this method overestimates across weakly bound layers or chains. The middle principal value, 2.44, may be too high, since 100% of it is tunnelling between modes, which this method overestimates across weakly bound chains or molecules.", "The heat capacity is 1.54 MJ/(m³ K). In displacements as large as classical thermal motion's, the cubic forces are 14% of the harmonic ones. The strongest bonds set that figure, which says little of a loosely held atom. Over all the modes, most of which carry little heat, the phonons' widths are on average 72.8% of their frequencies, and would be 14.9% without four-phonon scattering. Four-phonon collisions make 62% of the scattering of those that carry the heat.", "Half of the heat is carried by phonons below 470 cm⁻¹, and nine tenths below 886, in a spectrum that reaches 3184 and whose widest gap runs from 2141 to 3020. Half is carried by free paths of over 0.04 nm, in modes that hold 4.5% of the heat capacity. Half is carried by phonons that are faster than 0.27 km/s, and half by those that live longer than 0.19 ps. These medians follow whichever modes still carry the heat, so more scattering can raise them.", "By frequency, in steps of 100 cm⁻¹ from zero, the shares of the heat are 21, 12, 9, 4, 21, 6, 4, 1 and 19%, with 3% above 900. By branch, counted from the lowest at each wavevector, the first 6 carry 2, 7, 2, 4, 1 and 1%, and the other 204 together 82%.", "These are the 8 modes with the largest shares of the heat on this mesh of 45 wavevectors, each with its number of equivalent wavevectors, its frequency, speed and lifetime, and their joint share: branch 2 at q = (2/5, 1/3, −1/3), ×4, 27 cm⁻¹, 1.7 km/s, 0.02 ps, 4.0%; branch 67 at q = (1/5, 1/3, 1/3), ×4, 472 cm⁻¹, 0.23 km/s, 1.5 ps, 3.8%; branch 4 at q = (0, 1/3, 1/3), ×4, 27 cm⁻¹, 1.1 km/s, 0.04 ps, 3.6%; branch 39 at q = (2/5, 0, −1/3), ×2, 142 cm⁻¹, 0.53 km/s, 0.25 ps, 2.4%; branch 53 at q = (1/5, 1/3, 1/3), ×4, 221 cm⁻¹, 0.47 km/s, 0.14 ps, 2.0%; branch 2 at q = (1/5, 0, 0), ×2, 19 cm⁻¹, 1.6 km/s, 0.01 ps, 1.9%; branch 95 at q = (2/5, 1/3, 0), ×4, 822 cm⁻¹, 0.26 km/s, 1.2 ps, 1.8%; branch 3 at q = (2/5, 1/3, −1/3), ×4, 36 cm⁻¹, 1.2 km/s, 0.02 ps, 1.8%. The modes nearest Γ also stand for the longer waves that the mesh misses, so their shares, and those of the lowest frequencies, depend on the mesh. The four-phonon rates are sampled at random, so the lifetime and share of a mode that is scattered mostly that way can be far off.", "It would be 3% higher without four-phonon scattering, the same with one isotope of each element, and the same by relaxation times. Tunnelling between modes gives 100% of it, or 2.9 W/(m K), which is left out of the shares of the heat above. In grains of 100 nm, whose walls scatter every phonon, it is 2.89 W/(m K), or 100% as much. That includes 2.9 W/(m K) of tunnelling, which was calculated again with the walls' scattering added to the modes' widths. Of the heat in those grains, tunnelling aside, half is carried below 470 cm⁻¹ and nine tenths below 886, and the lowest three branches carry 11%. Tunnelling isn't calculated again for the mean values without four-phonon scattering and with one isotope of each element, but is held at 2.9 W/(m K).", "By the fitted force constants, the lowest optical mode at Γ is 14 cm⁻¹, with 34% of its kinetic energy on Cd, 31% on C, 17% on S and 15% on N; and the lowest mode of the waves that double the cell, at q = (0, 1/2, 0), is 10 cm⁻¹, with 36% of its kinetic energy on C, 30% on Cd, 16% on S and 14% on N. Under 40 cm⁻¹ the fit can be off by tens of cm⁻¹, and can hide a weak instability. A mode can be low because its atoms are heavy, so these shares needn't show which atom is held most loosely.", "At 300 K its phonons are strongly damped. Heat then also shifts their frequencies, which is left out, and can change the value by a third or more. The widths and the four-phonon share may be too high, and the conductivity too low, since the crystal has stiff bonds, with phonons up to 3184 cm⁻¹, and where such bonds swing, as in a molecular ion, this method can overstate four-phonon scattering. Hydrogen's zero-point motion is large, and its effect on the force constants is left out. In our test, r²SCAN gave LiH 1.5 times its measured conductivity, and NaH 3 times a pressed pellet's.", "In its harmonic spectrum, by frozen waves, a mode at Γ or on the zone's boundary is too soft, beside the calculation's noise, to be sure of its frequency or that it's real.", "The remaining notes are on the crystal's structure and ground state.", "Its volume ends 8% smaller than in the measured structure from which it began. The calculation leaves out thermal and zero-point expansion."]}, "run_times": {"this_property": ["Drawing of randomly displaced supercells: 14 s on 4 vCPUs (AMD EPYC).", "r²SCAN+rVV10 single point, 74 runs: from 8 s (210 atoms, 2 k-points) to 62 s (350 atoms, 3 k-points) on 16 vCPUs, summing to 31 min.", "r²SCAN DFPT permittivity and Born charges with their ground state (70 atoms, 12 k-points, further k-points of its own for the field's response): 35 s on 16 vCPUs (Intel Xeon).", "phono3py and FourPhonon, phonon Boltzmann transport with three-phonon scattering and randomly sampled four-phonon processes, after a fit of force constants to given forces (70 atoms, 45 three-phonon q-points): 38 min on 32 vCPUs (Intel Xeon).", "Together these used 29 vCPU-hours."]}}